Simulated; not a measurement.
{"property": "core-level binding energies and their shifts (XPS)", "surface": "α-cristobalite SiO₂(101) with 4.9 single silanols per nm²", "species": "AlEt3 (triethylaluminium), adsorbed whole. Its Al is bonded to 1 O of the surface.", "structure_from": "r²SCAN+rVV10 in our DFT code relaxed it, after a search with a learned potential. It's the lowest structure found in which the adsorbate stays whole, and its reactions, which may lead lower, weren't searched for. In that functional it lies at -1.34 eV from the clean slab and the free adsorbate.", "series": ["Core levels after adsorption of compounds of Al on α-cristobalite SiO₂(101) with 4.9 single silanols per nm², changing the ligands", "Core levels after adsorption of the compounds MEt3 on α-cristobalite SiO₂(101) with 4.9 single silanols per nm², changing the central atom M", "Core levels after adsorption of AlEt3 on hydroxylated crystalline oxides, changing the oxide", "Core levels after adsorption of AlEt3 on hydroxylated SiO₂, changing its form and face", "Core levels after adsorption of AlEt3 on the metals, nitrides and oxides that meet in selective deposition, changing the surface", "Core levels after adsorption of AlEt3 on α-cristobalite SiO₂(101), changing how the surface is ended"], "slab": "The slab was cut from the bulk crystal, with two sheets of tetrahedra. Its lowest layers are held at the bulk's places, and their cut bonds are capped with H. Its top was annealed with the learned potential PET-MAD-S 1.6, and r²SCAN+rVV10 then chose among several forms. Here its cell has 64 O, 32 Si, 31 H, Al and 6 C in all, on 1.63 nm², which makes 0.61 of the added species per nm².", "definition": "A binding energy is the energy that takes one electron out of that atom's core shell, with the other electrons relaxed and the nuclei held, as in the main line of an X-ray photoelectron spectrum (XPS). It counts from the clean face's vacuum level, with the substrate's own lines held where they are on the clean face, as spectra are aligned in practice. A measured spectrum counts from the sample's Fermi level, and so lies several eV lower, so it's the distances between the lines here, the substrate's included, that compare with one. A shift is this line less the other, so that a positive one is a higher binding energy. Its initial-state part is the change in the depth of the shell's Kohn–Sham level without a hole, and its final-state part is the rest, which is negative where the hole is better screened. Satellites, multiplets and vibrations are left out.", "method": "Plane-wave PAW DFT in VASP 6.6.1, in r²SCAN, HSE06 and PBEsol, all on that one structure, with a cutoff of 450 eV, real-space projectors, Gaussian smearing of 0.05 eV, the Γ point, and the Coulomb kernel cut off across the vacuum. The PAW files are O, Si_GW, H, Al_GW and C. Each energy is the difference of two self-consistent total energies, with and without the hole (ΔSCF). The hole is spherical and has no spin, and the rest of the core is frozen. The runs have no spin. The electron leaves the slab. Our own classical correction turns the thin slab, with a hole in every cell, into a thick solid with one hole. It treats the hole as a charge in a layered dielectric (after Komsa and Pasquarello, Phys. Rev. Lett. 110, 095505, 2013), whose permittivity is the slab's own answer to a field in r²SCAN. With a hole the bands' fillings are held, with few or no empty bands, so VASP's warnings of too few bands and of their order are expected. The energy is minimised until a step gains under 3 meV, or for at most 16 steps (twice, if those still gain over 30), in PBEsol from the ground state's orbitals, and then in each other functional from the last one's. That aims at the state which grows out of the ground state, though where the hole pulls an empty level down, electrons can drift into it. Charges are Bader's, from critic2, and count the hole's own. They're only a rough guide to a shift, since a hole makes its atom's basin swell, and the border between two atoms of one element moves easily. So a species' gain of Bader electrons overstates what the hole draws from the slab, most of all where its atom is bonded to the surface. A bond here is a distance within about 0.4 Å of the sum of two covalent radii.", "scale": "The calculation gives only differences, so each functional is made to match one measured line of each element, which no shift depends on: Al 2p3/2 at 72.7 eV from the Fermi level in aluminium (as given by Preobrajenski et al., 2021), with HSE06 made to match r²SCAN on AlCl3 gas instead; C 1s at 290.84 eV in CH4 gas (as given by Wang and Chong, 2025); O 1s at 539.9 eV in H2O gas (as given by Ozaki et al., 2016); Si 2p3/2 at 107.1 eV in SiH4 gas (our estimate from the 107.3 eV that Ozaki et al., 2016 give for Si 2p, which we take for the doublet's centre). ", "known_errors": "Our lab check was on OH, water and small molecules on oxides, half of them on TiO₂. r²SCAN missed 14 measured shifts between two lines of one element in one sample by 0.30 eV on average, or 11% of their mean size (HSE06 by 0.31 eV and PBEsol by 0.29 eV), and by 1.1 at most, and had the right sign in 14 of the 14 of 0.2 eV or more. It missed 4 distances between lines of unlike elements by 0.34 eV on average, or 0.16% (HSE06 by 0.26 eV and PBEsol by 0.53 eV), and by 0.5 at most. That met our own marks. It had no case like this one, with such a species on this sort of substrate, so these values' errors may be larger. The scale of Al is set in a metallic crystal, and carries over to other materials less well. On such scales r²SCAN's binding energies of gases were off from measurements by -0.1 to +0.1 eV for Sn, -1.2 to -0.3 eV for Ti, -1.1 to -0.3 eV for Cr, +0.3 to +0.4 eV for Fe and +0.2 to +0.9 eV for Co (at most 0.3%), and no other element was tested. A distance between such a line and another element's has that error too, and shifts between like compounds should be surer. On the molecules by which we chose the PAW files, r²SCAN's shifts differed on average from those of all-electron PySCF, whose whole core relaxes, by 0.15 eV for Al (6%; 6 molecules; 0.09 eV in the final-state part alone), 0.05 eV for C (1%; 10 molecules; 0.03 eV in the final-state part alone), 0.03 eV for O (2%; 8 molecules; 0.05 eV in the final-state part alone) and 0.18 eV for Si (7%; 6 molecules; 0.11 eV in the final-state part alone). In tests on a few insulators and semiconductors, a line moved by 0.03 eV on average and 0.16 at most with the holes twice as far apart, at the same coverage (21 holes, in PBEsol); by 0.03 eV on average and 0.10 at most with a thicker slab (9 holes, in PBEsol); by 0.01 eV on average and 0.08 at most with a finer k-mesh (15 holes, in PBEsol); by 0.03 eV on average and 0.13 at most with a cutoff of 600 eV and exact projectors (9 holes, in r²SCAN). Between our thin slabs of one compound, the distance of the substrate's own lines from each other varies by up to about 0.4 eV (0.7 in SrTiO₃). No shift of a surface species from a free molecule was checked against measurements, and such a one also has the error of the face's vacuum level. The lines are for this coverage, and include the field of the species in the other cells. In three PBEsol tests outside metals, a quarter of the coverage moved a line by 0.14 to 0.37 eV, or 14 to 27% of the species' change to the vacuum level. A line also depends on its structure: bonds 0.02 Å shorter moved one molecule's Hf 4f by 0.22 eV.", "substrate": {"about": "Its own lines are of a hole on one atom near the clean slab's middle, which is only 4 Å under its outermost atoms, moved by their initial-state shifts to the mean of that element's atoms there.", "binding_energy_eV": {"Si 2p3/2": {"r²SCAN": 108.64, "HSE06": 108.69, "PBEsol": 108.4}, "O 1s": {"r²SCAN": 537.97, "HSE06": 537.95, "PBEsol": 537.94}}, "electronic_permittivity_in_the_slab's_middle_in_r²SCAN": 2.2, "change_of_the_vacuum_level_from_the_clean_face's_in_r²SCAN_eV": 0.21}, "lines": [{"line": "Al 2p3/2", "atom": "Al1", "which_is": "Al in AlEt3, bonded to 3 C, and to O of the surface", "atoms_like_it_with_itself": 1, "bond_lengths_ang": {"C": [1.98, 1.98, 2.0], "surface O": [2.0]}, "height_over_the_clean_face's_outermost_heavy_atom_ang": 1.9, "binding_energy_eV": {"r²SCAN": 77.53, "HSE06": 77.48, "PBEsol": 77.45}, "shifts": [{"from": "free AlEt3's Al bonded to 3 C", "eV": {"r²SCAN": -1.37, "HSE06": -1.4, "PBEsol": -1.42}, "initial-state_part_in_r²SCAN_eV": -0.64, "final-state_part_in_r²SCAN_eV": -0.73}], "in_r²SCAN": {"bader_charge_without_and_with_the_hole_e": [2.29, 2.34], "species'_gain_of_bader_electrons_with_the_hole": 0.11, "correction_for_the_hole's_images_already_included_eV": 2.24}}, {"line": "C 1s", "atom": "C2", "which_is": "C in AlEt3, bonded to 2 H, C and Al", "atoms_like_it_with_itself": 3, "bond_lengths_ang": {"H": [1.1, 1.1], "C": [1.54], "Al": [1.98]}, "height_over_the_clean_face's_outermost_heavy_atom_ang": 2.7, "binding_energy_eV": {"r²SCAN": 288.46, "HSE06": 288.5, "PBEsol": 288.57}, "shifts": [{"from": "free AlEt3's C bonded to 2 H, C and Al", "eV": {"r²SCAN": -0.9, "HSE06": -0.9, "PBEsol": -0.91}, "initial-state_part_in_r²SCAN_eV": -0.38, "final-state_part_in_r²SCAN_eV": -0.52}], "in_r²SCAN": {"bader_charge_without_and_with_the_hole_e": [-0.58, -1.27], "species'_gain_of_bader_electrons_with_the_hole": 0.06, "range_of_the_like_atoms'_initial-state_shifts_from_this_one_eV": [-0.29, 0.15], "correction_for_the_hole's_images_already_included_eV": 2.31}}, {"line": "C 1s", "atom": "C3", "which_is": "C in AlEt3, bonded to 3 H and C", "atoms_like_it_with_itself": 3, "bond_lengths_ang": {"H": [1.09, 1.09, 1.1], "C": [1.54]}, "height_over_the_clean_face's_outermost_heavy_atom_ang": 1.3, "binding_energy_eV": {"r²SCAN": 289.44, "HSE06": 289.44, "PBEsol": 289.42}, "shifts": [{"from": "free AlEt3's C bonded to 3 H and C", "eV": {"r²SCAN": -0.91, "HSE06": -0.91, "PBEsol": -0.95}, "initial-state_part_in_r²SCAN_eV": -0.15, "final-state_part_in_r²SCAN_eV": -0.76}], "in_r²SCAN": {"bader_charge_without_and_with_the_hole_e": [0.06, -1.07], "species'_gain_of_bader_electrons_with_the_hole": 0.05, "range_of_the_like_atoms'_initial-state_shifts_from_this_one_eV": [-0.26, 0.34], "correction_for_the_hole's_images_already_included_eV": 2.19}}, {"line": "O 1s", "atom": "O4", "which_is": "surface O bonded to H and Si, and to Al of the species", "atoms_like_it_with_itself": 1, "bond_lengths_ang": {"H": [0.97], "Si": [1.66], "species Al": [2.0]}, "hydrogen_bonds": ["donated to O, 2.17 Å from the H"], "height_over_the_clean_face's_outermost_heavy_atom_ang": 0.0, "binding_energy_eV": {"r²SCAN": 539.27, "HSE06": 539.24, "PBEsol": 539.15}, "shifts": [{"from": "the substrate's own line", "eV": {"r²SCAN": 1.3, "HSE06": 1.29, "PBEsol": 1.21}, "initial-state_part_in_r²SCAN_eV": 1.1, "final-state_part_in_r²SCAN_eV": 0.2}], "in_r²SCAN": {"bader_charge_without_and_with_the_hole_e": [-1.55, -0.94], "correction_for_the_hole's_images_already_included_eV": 2.09}}], "agreement_of_the_functionals": {"shifts_whose_sign_they_agree_on": 4, "shifts_whose_sign_they_disagree_on": 0, "their_mean_span": "0.05 eV, or 4% of the shifts' mean size"}, "clean_face's_top_atoms'_binding_energies_in_r²SCAN_eV": ["O bonded to H and Si, 0.3 Å deep: 538.52", "O bonded to 2 Si, 1.3 Å deep: 538.13", "O bonded to 2 Si, 1.9 Å deep: 538.04", "O bonded to 2 Si, 2.9 Å deep: 537.98"], "structure": {"about": "In Å, with z along the outward normal. The atoms with lines are numbered, and the rest of the species and the slab's nearest atoms follow.", "cell_ang": [[12.857, 0.0, 0.0], [-2.052, 12.692, 0.0], [0.0, 0.0, 22.0]], "atoms": ["Al1 0.00 0.00 0.00", "C2 -0.60 -1.69 0.83", "C3 -0.79 2.82 -0.54", "O4 0.00 -0.67 -1.88", "C -1.97 -2.22 0.36", "H -2.30 -3.12 0.89", "H -2.75 -1.47 0.50", "H -1.94 -2.50 -0.71", "H 0.15 -2.48 0.69", "H -0.65 -1.55 1.92", "C -1.37 1.44 -0.17", "H -0.29 2.81 -1.51", "H -1.54 3.62 -0.59", "H -0.05 3.14 0.19", "H -1.95 1.52 0.75", "H -2.07 1.08 -0.94", "C 2.92 -0.41 -0.34", "C 1.88 0.57 0.22", "H 2.82 -1.41 0.09", "H 2.82 -0.52 -1.43", "H 3.95 -0.08 -0.16", "H 2.03 1.56 -0.24", "H 2.08 0.74 1.29", "H -0.02 -1.65 -1.94", "Si 0.12 0.14 -3.32", "H -3.32 2.30 -1.25", "H -3.40 -1.29 -1.41", "O 0.29 -0.99 -4.45", "O 1.36 1.16 -3.20", "O -1.23 0.96 -3.60", "O -3.99 2.78 -1.75", "O -3.65 -0.77 -2.18", "O 2.46 -2.17 -3.63", "O -2.38 4.41 -3.16", "O 0.19 -3.79 -2.25", "O 0.15 4.55 -3.88", "H 1.06 -3.87 -1.83", "O 3.42 -3.76 -1.84", "O -2.92 -2.83 -3.70", "O 5.05 -2.03 -3.18", "Si 3.78 -3.03 -3.25", "O 3.89 1.35 -3.88", "Si -3.64 3.39 -3.20", "Si 1.33 -2.18 -4.77", "Si 1.69 4.91 -3.63"]}, "run_times": ["the ground state of a slab in VASP, in PBEsol and then r²SCAN and then HSE06, with its answer to a field (134 atoms): 1,464 s on 16 vCPUs (AMD EPYC).", "a core hole of a slab in VASP, in PBEsol and then r²SCAN and then HSE06, 4 runs (134 atoms): 572 to 998 s each on 16 vCPUs (AMD EPYC)."]}